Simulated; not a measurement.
{"formula": "Sr6In2ON", "space_group": "Fm-3m", "property": "magnetic ground state among collinear orders", "method": {"name": "r²SCAN+rVV10", "program": "dft", "known_error": "On insulators without a U in our tests, it told rightly whether a magnet has a net moment or is an antiferromagnet in 124 of 135, missed measured ordered moments by 0.4 μB on average, and gave an order to 9 of 22 that really have none. Its competing phases and elements may have used any of our builds. Put on one zero, their energies agreed within 0.13 meV per atom in nine of ten, but about one magnetic run in fifty ended in another state."}, "notes": ["The moments are spins alone, and a site's is that within a sphere whose radius is about 0.4 of its atom's shortest bond."], "caution": "Some of these results are doubtful; see the notes after them.", "structure": {"cell": {"a": 10.435}, "sites": [["Sr", "24e", 0.252, 0, 0], ["In", "8c", 0.25, 0.25, 0.25], ["O", "4a", 0, 0, 0], ["N", "4b", 0.5, 0.5, 0.5]], "relaxed_in": "r²SCAN+rVV10", "starting_structure": "a calculated one from the Alexandria database"}, "values": {"magnetic_order": "antiferromagnetic", "kind_of_order_is_decided_in_this_method": true, "net_moment_μB_per_formula_unit": 0.0, "site_moments_μB": {"In": [0.41, -0.41]}, "list_of_orders": [{"order": "the ground state's order (spins opposed in half of the In–In pairs at 5.21 Å)", "energy_meV_per_magnetic_atom": -56}, {"order": "spins opposed in 1/6 of the In–In pairs at 5.21 Å", "energy_meV_per_magnetic_atom": -5.8}, {"order": "parallel spins", "energy_meV_per_magnetic_atom": 0}, {"order": "spins opposed in 1/3 of the In–In pairs at 5.21 Å (0.3 μB on In)", "energy_meV_per_magnetic_atom": 26}]}, "ground_state": {"method": "r²SCAN+rVV10", "program": "dft", "energy_above_hull_meV_per_atom": 0}, "notes_on_the_results": {"notes": ["By their coarse meshes of k-points, the list's energies can be several meV off.", "Spins are opposed in half of the In–In pairs at 5.22 Å and in half at 7.38 Å. The spins form (111) layers 3.0 Å apart, two up and two down.", "This is the lowest state found from seven collinear starts. The list's distances and energies, per In, are from rougher runs with fewer k-points, on the structure relaxed from parallel spins. With the two compared states relaxed and with the full k-points, this state lies 50 meV per In below parallel spins. The list leaves out the state without moments, which lies at +28.", "In its magnetic order, a distortion strains the crystal by up to 0.4% and shifts atoms by up to 0.03 Å, which is averaged out in the structure that is given.", "In r²SCAN+rVV10, a gap as narrow as this crystal's is often half the real one, or less."]}}